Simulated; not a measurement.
{"step": "CHC* → CH* + C*", "face": "Mo(111)", "about": "Part of a network of reactions for the thermal atomic layer deposition of Mo on itself. The slab was cut from the crystal at rev-vdW-DF2's lattice (a = 3.149 Å), and is 9.7 Å thick, with its lowest 50% of atoms held. In rev-vdW-DF2 its surface energy is 8% above that of the lowest face that was tried, (110). In rev-vdW-DF2's tests of this slab with Cl, CO and an adatom, a finer k-mesh than the energies' moved an energy of adsorption by up to 0.03 eV (1.5%), a wider cell (where the site was the same) by 0.010 eV (0.6%), and more held layers by 0.06 eV (3.7%), where the percentages are of those energies' mean size.", "method": "Plane-wave PAW DFT in our DFT code. rev-vdW-DF2 made the structures and vibrations, from starts that learned potentials proposed, and r²SCAN+rVV10, optB88-vdW and RPBE are single points on those structures. optB88-vdW is close kin to rev-vdW-DF2, so their agreement shows little, and RPBE has no dispersion, so it binds large fragments too weakly. A star marks what is adsorbed. Each fragment is alone in its cell on a clean face, where a film that grows is crowded and rough. Energies are electronic, with no zero-point energy unless they say so. The slab is Mo84, with its lowest 42 atoms held, in a cell of 1.20 nm² by 25 Å, with a dipole correction. Its k-mesh is 2×2 shifted for structures and 3×3 shifted for energies, which are extrapolated from a Gaussian smearing of 0.2 eV. Each energy had a search for lower electronic states. rev-vdW-DF2's also tested for a magnet, and the other methods have spin only where it found one. Wavenumbers are with the slab held still, so by the reduced mass the stretch of a bond to one of its atoms is too low, by up to about half where that atom is much the lighter. Reactants and products are each at their lowest found, and apart, from runs that aren't among those timed here. Atoms count as bonded within 1.22 times the sum of their covalent radii plus 0.1 Å, and hollows of different stacking aren't told apart.", "search": "The learned potential PET-MAD began 18 scans and 40 guesses with the bonds half made, and refined the lowest, which it also tried at 24 other places. Another learned potential climbed from 32 copies of the lowest tops. DFT tried 2 of the lowest paths, and a lower one may exist. Moves between sites and conformers are taken to be faster than the step. One calculator jumped between all these structures, which is the likely cause of any warning on its trajectory's energy.", "known_errors": ["Against 15 barriers of small molecules on Ru, Rh, Ir and NiAl, derived from measurements (three are those of functionals that match molecular beams, one of them RPBE), the mean absolute error was 0.41 eV (46% of the mean size) in rev-vdW-DF2, 0.50 (55%) in r²SCAN+rVV10, 0.35 (39%) in optB88-vdW and 0.16 (18%) in RPBE. On average rev-vdW-DF2 put the 7 from the gas 0.56 eV (77%) too low, the 5 splittings on the surface 0.29 eV (31%) too low and the 3 recombinations 0.28 eV (22%) too high. In rev-vdW-DF2, 29 differences between them of over 0.2 eV (0.87 on average) were 58% off, and 86% had the right sign. So rev-vdW-DF2 missed our pass mark (0.2 eV and 25%, with differences under 50% off and 85% right in sign). RPBE met it. Trends between faces are barely tested. No measured case had a halogen, a precursor or a large ligand, or was on Mo or a silicide.", "A random 162 steps were searched again on PET-MAD alone, about three times as hard and from another seed. In rev-vdW-DF2 its top was over 0.1 eV lower (about 14% of a typical barrier) in 24, and that much higher in 11. Only 10 of the lower ones were converged saddles that lead to the products, and those were at most 0.5 eV lower.", "As a test of the program alone, VASP made r²SCAN+rVV10 single points on the same structures for 1099 steps of smaller fragments without spin. Its barriers differed from our DFT code's by a mean 0.004 eV (0.6% of their mean size), and by at most 0.03."], "outcome": "The top is a saddle that was converged on DFT's forces, with a negative curvature along its mode. DFT relaxations from its two sides gave the structures before and after it. Those could stop at 0.05 eV/Å, so either may be a shelf and no true minimum.", "top_above_the_reactants_eV": {"rev-vdW-DF2": 1.37, "r²SCAN+rVV10": 1.44, "optB88-vdW": 1.25, "RPBE": 1.21, "range": "0.23 eV, 17% of their mean size (0.19 eV without RPBE)"}, "reaction_energy_eV": {"rev-vdW-DF2": 0.45, "r²SCAN+rVV10": 0.49, "optB88-vdW": 0.41, "RPBE": 0.44, "range": "0.08 eV, 18% of their mean size (0.08 eV without RPBE)", "signs": "agree"}, "rates": {"about": "By transition-state theory, at kT/h over the highest in free energy of the top and the two sides, with no tunnelling, diffusion or count of equivalent paths. Where two fragments meet, a constant is per site, and is to be multiplied by both coverages. The adsorbate's atoms vibrate harmonically on a rigid slab, with imaginary modes and those under 50 cm⁻¹ raised to that, which understates the entropy of what is loosely bound.", "°C": [200, 300, 400], "forward": {"rev-vdW-DF2_zero_point_change_to_the_top_eV": -0.05, "rev-vdW-DF2_prefactor_over_the_top_at_300_°C_per_s": "1.2e+13", "log10_rate_constant_per_s": {"rev-vdW-DF2": [-1.1, 1.5, 3.2], "r²SCAN+rVV10": [-1.8, 0.9, 2.7], "optB88-vdW": [0.3, 2.5, 4.2], "RPBE": [0.7, 2.9, 4.5], "range": [2.5, 2.0, 1.8], "range_without_RPBE": [2.1, 1.6, 1.5]}}, "backward": {"rev-vdW-DF2_zero_point_change_to_the_top_eV": -0.01, "rev-vdW-DF2_prefactor_over_the_top_at_300_°C_per_s": "7.4e+12", "log10_rate_constant_per_s": {"rev-vdW-DF2": [3.2, 4.9, 6.1], "r²SCAN+rVV10": [2.9, 4.6, 5.9], "optB88-vdW": [4.1, 5.6, 6.7], "RPBE": [4.8, 6.2, 7.2], "range": [1.9, 1.6, 1.3], "range_without_RPBE": [1.2, 1.0, 0.8]}}}, "in_rev-vdW-DF2": {"apart": {"CHC*": "C to 4 Mo (×2)", "CH*": "C to 4 Mo", "C*": "C to 4 Mo"}, "along_the_path": {"before": {"eV_against_the_top_on_the_structures_mesh": -1.35, "parting_C1–C2_Å": 1.45, "bonded": "C to 4 Mo (×2)"}, "top": {"eV_against_the_top_on_the_structures_mesh": 0.0, "parting_C1–C2_Å": 3.34, "bonded": "C to 4 Mo; C to 2 Mo"}, "after": {"eV_against_the_top_on_the_structures_mesh": -0.84, "parting_C1–C2_Å": 4.55, "bonded": "C to 4 Mo (×2)"}}, "at_the_top": {"bonds_to_the_slab_Å": {"C1–Mo(s)": [2.04, 2.06, 2.1, 2.16], "C2–Mo(s)": [1.99, 2.13]}, "own_bonds_Å": {"C2–H3": 1.1}, "bader_charge_e": -2.01, "bader_charges_e": {"C1": -1.17, "C2": -0.88, "H3": 0.04}, "work_function_eV": {"clean": 4.27, "with_it": 4.28}, "d_band_centre_of_the_bonded_atoms_when_clean_eV": -0.16, "largest_move_of_a_slab_atom_Å": 0.29, "wavenumbers_cm-1": "74i 257 372 504 527 568 584 637 2988", "structure_Å": "C1 0.00 0.00 0.36; C2 -3.10 -0.93 1.19; H3 -3.17 -0.75 2.28; Mo(s) -0.71 -0.80 -1.52; Mo(s) 1.13 1.36 -0.77; Mo(s) -1.44 1.43 0.15; Mo(s) 1.67 -1.18 0.08; Mo(s) -3.28 -0.28 -0.68; Mo(s) -2.44 -2.63 0.10"}}, "run_times": ["a search for a fragment's poses with the learned potential PET-MAD (87 atoms): 126 s on 16 vCPUs (AMD EPYC).", "a search for a step's saddles with the learned potential PET-MAD (87 atoms): 988 s on 16 vCPUs (AMD EPYC).", "rev-vdW-DF2 search for a saddle and its ends in our DFT code, with the learned potential PET-MAD choosing the steps, 2 runs (87 atoms): 186 to 983 s each on 16 vCPUs (AMD EPYC).", "rev-vdW-DF2 relaxation of a slab in our DFT code (84 atoms): 71 s on 16 vCPUs (Intel Xeon).", "rev-vdW-DF2 single point on a slab in our DFT code, with a search for lower electronic states, 3 runs (84 to 87 atoms): 55 to 929 s each on 16 vCPUs (AMD EPYC, Intel Xeon).", "r²SCAN+rVV10 single point on a slab in our DFT code, with a search for lower electronic states, 2 runs (84 to 87 atoms): 183 to 545 s each on 16 vCPUs (AMD EPYC, Intel Xeon).", "optB88-vdW single point on a slab in our DFT code, with a search for lower electronic states, 2 runs (84 to 87 atoms): 81 s each on 16 vCPUs (AMD EPYC, Intel Xeon).", "RPBE single point on a slab in our DFT code, with a search for lower electronic states, 2 runs (84 to 87 atoms): 168 to 172 s each on 16 vCPUs (Intel Xeon).", "searches for saddles and their ends with a learned potential, and not DFT (87 atoms): 24 s on one shared H100.", "rev-vdW-DF2 force constants of an adsorbate by finite differences in our DFT code (87 atoms): 413 s on 16 vCPUs (AMD EPYC)."]}